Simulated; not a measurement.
{"formula": "Sc3PTe", "space_group": "P2_1/m", "property": "magnetic ground state among collinear orders", "method": {"name": "r²SCAN", "program": "dft", "known_error": "On metals with no moment on V to Ni or in an f shell in our tests, it told rightly whether a magnet has a net moment or is an antiferromagnet in 4 of 7, gave moments to 7 of 18 that have no magnetic order, and made weak magnets' moments several times too large. Its competing phases and elements may have used any of our builds. Put on one zero, their energies agreed within 0.13 meV per atom in nine of ten, but about one magnetic run in fifty ended in another state."}, "notes": ["The moments are spins alone, and a site's is that within a sphere whose radius is about 0.4 of its atom's shortest bond.", "A label such as Sc1 counts that element's sites, in the structure's order.", "The values with spin–orbit coupling rest on a further run, with no atom moved and the spins started along c. All the others leave it out."], "caution": "Some of these results are doubtful; see the notes after them.", "structure": {"cell": {"a": 6.351, "b": 3.942, "c": 8.748, "beta": 95.28}, "sites": [["Sc", "2e", 0.0164, 0.25, 0.1593], ["Sc", "2e", 0.5197, 0.25, 0.1627], ["Sc", "2e", 0.6925, 0.25, 0.5894], ["P", "2e", 0.7392, 0.25, 0.9128], ["Te", "2e", 0.2098, 0.25, 0.6527]], "relaxed_in": "r²SCAN", "starting_structure": "a calculated one from the Alexandria database"}, "values": {"magnetic_order": "antiferromagnetic", "kind_of_order_is_decided_in_this_method": false, "net_moment_μB_per_formula_unit": 0.0, "site_moments_μB": {"Sc1": [0.22, -0.22], "Sc2": [0.13, -0.13], "Sc3": [0.12, -0.12]}, "with_spin_orbit": {"sizes_of_spin_moments_μB": {"Sc": {"from": 0.12, "to": 0.22}}}, "without_it_on_the_same_k_points": {"sizes_of_spin_moments_μB": {"Sc": {"from": 0.12, "to": 0.22}}}, "list_of_orders": [{"order": "the ground state's order (spins opposed in none of the Sc1–Sc2 pairs at 3.17 Å, all at 3.19 Å, none of the Sc1–Sc1 pairs at 3.41 Å, all of the Sc3–Sc3 pairs at 3.41 Å, none of the Sc2–Sc3 pairs at 5.47 Å, none of the Sc1–Sc3 pairs at 5.94 Å and all of the Sc3–Sc3 pairs at 6.36 Å)", "energy_meV_per_magnetic_atom": -3.4}, {"order": "spins opposed in none of the Sc1–Sc2 pairs at 3.17 Å, all at 3.19 Å, all of the Sc1–Sc1 pairs at 3.41 Å, none of the Sc3–Sc3 pairs at 3.41 Å, all of the Sc2–Sc3 pairs at 5.47 Å, all of the Sc1–Sc3 pairs at 5.94 Å and all of the Sc3–Sc3 pairs at 6.36 Å", "energy_meV_per_magnetic_atom": -2.6}, {"order": "spins opposed in none of the Sc1–Sc2 pairs at 3.17 Å, all at 3.19 Å, none of the Sc1–Sc1 pairs at 3.41 Å, none of the Sc3–Sc3 pairs at 3.41 Å, all of the Sc2–Sc3 pairs at 5.47 Å, all of the Sc1–Sc3 pairs at 5.94 Å and all of the Sc3–Sc3 pairs at 6.36 Å", "energy_meV_per_magnetic_atom": -1.6}, {"order": "parallel spins", "energy_meV_per_magnetic_atom": 0}]}, "ground_state": {"method": "r²SCAN", "program": "dft", "energy_above_hull_meV_per_atom": 55}, "notes_on_the_results": {"notes": ["By their coarse meshes of k-points, the list's energies can be several meV off.", "The magnetic order is undecided, since the lowest states are too close to rank with confidence. One of them has a net moment of 0.9 μB per formula unit, and the values are for another. Spins are parallel out to 3.16 Å, and opposed in all of the Sc1–Sc2 pairs at 3.19 Å and in all of the Sc2–Sc3 pairs at 3.31 Å. The pairs that Te bridges at over 140° are Sc–Te–Sc at 5.95 Å (163°), all parallel; and Sc–Te–Sc at 6.35 Å (160°), all opposed. DFT often gives a metal weak moments that the real one lacks, so this one's may not be real.", "This is the lowest state found from 11 collinear starts. The list's distances and energies, per Sc, are from rougher runs with fewer k-points, on the structure relaxed from parallel spins. With the two compared states relaxed and with the full k-points, this state lies 3.1 meV per Sc below parallel spins. The list leaves out further states, from −1.3 up."]}}